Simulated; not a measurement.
{"series": "Loss of OSiMe3 from P(OSiMe3)Z2 as a radical, in the gas", "what_changes": "the ligand Z, which stays", "about": "These values are gathered from the members' own records, and the series may have further members that aren't given here. A pair of members is compared in the methods that have both. The methods disagree on it if two put it in opposite orders, each by more than any stated margin, and it's otherwise too close to tell if one is within that margin. Signs are counted likewise. A percentage is null where the mean size is within the margin. Agreement between methods doesn't show that they're right.", "quantities": [{"quantity": "the reaction's enthalpy at 298 K, in kJ/mol", "methods_and_checks": ["Single points, in Gaussian bases, on PBE0-D3(BJ) structures, with shared vibrational and spin–orbit terms. CCSD(T) is in a triple-zeta basis, with MP2's correction to quadruple zeta. A member may never have been made. The check that follows covers only the members that are marked as within it. On 36 measured main-group bond enthalpies (nearly all to H, halogens or alkyls, and none of them to Ga or In), ωB97M-V is off by a mean of 10 kJ/mol (3.1%), and passes the marks that were set beforehand."], "members": [{"member": "PH2(OSiMe3) (Z = H)", "ωB97M-V": 389.6, "PBE0-D3(BJ)": 370.7, "r²SCAN-D4": 357.1, "ωB97M(2)": 391.5, "CCSD(T)": 387.5}, {"member": "PMe2(OSiMe3) (Z = Me)", "ωB97M-V": 421.2, "PBE0-D3(BJ)": 398.8, "r²SCAN-D4": 388.5, "ωB97M(2)": 424.6, "CCSD(T)": 421.3}, {"member": "PCl2(OSiMe3) (Z = Cl)", "ωB97M-V": 432.7, "PBE0-D3(BJ)": 411.4, "r²SCAN-D4": 402.2, "ωB97M(2)": 435.1, "CCSD(T)": 431.8}, {"member": "P(OSiMe3)3 (Z = OSiMe3, trimethylsiloxo)", "ωB97M-V": 459.4, "PBE0-D3(BJ)": 437.6, "r²SCAN-D4": 428.1, "ωB97M(2)": 460.4, "CCSD(T)": 462.2}], "agreement": {"margin": 4.0, "all methods": {"on_each_member's_sign": {"agree": 4, "disagree": 0}, "on_each_pair's_order": {"agree": 6, "disagree": 0}}, "PBE0-D3(BJ) against ωB97M-V": {"on_each_member's_sign": {"agree": 4, "disagree": 0}, "on_each_pair's_order": {"agree": 6, "disagree": 0}, "mean_difference": -21.1, "mean_absolute_difference_as_percent_of_the_mean_size": 5.0, "mean_absolute_difference_in_changes_between_members_as_percent_of_their_mean_size": 5.0}, "r²SCAN-D4 against ωB97M-V": {"on_each_member's_sign": {"agree": 4, "disagree": 0}, "on_each_pair's_order": {"agree": 6, "disagree": 0}, "mean_difference": -31.7, "mean_absolute_difference_as_percent_of_the_mean_size": 7.5, "mean_absolute_difference_in_changes_between_members_as_percent_of_their_mean_size": 3.5}, "ωB97M(2) against ωB97M-V": {"on_each_member's_sign": {"agree": 4, "disagree": 0}, "on_each_pair's_order": {"agree": 6, "disagree": 0}, "mean_difference": 2.18, "mean_absolute_difference_as_percent_of_the_mean_size": 0.5, "mean_absolute_difference_in_changes_between_members_as_percent_of_their_mean_size": 3.5}, "CCSD(T) against ωB97M-V": {"on_each_member's_sign": {"agree": 4, "disagree": 0}, "on_each_pair's_order": {"agree": 6, "disagree": 0}, "mean_difference": -0.025, "mean_absolute_difference_as_percent_of_the_mean_size": 0.3, "mean_absolute_difference_in_changes_between_members_as_percent_of_their_mean_size": 7.1}}}, {"quantity": "the length of the bond that breaks, in Å", "methods_and_checks": ["Relaxed in PBE0-D3(BJ), in the DFT code. On 33 measured gas-phase bond lengths, PBE0-D3(BJ) is off by a mean of 0.009 Å (0.5%), and passes the marks that were set beforehand."], "members": [{"member": "PH2(OSiMe3) (Z = H)", "PBE0-D3(BJ)": 1.63}, {"member": "PMe2(OSiMe3) (Z = Me)", "PBE0-D3(BJ)": 1.647}, {"member": "PCl2(OSiMe3) (Z = Cl)", "PBE0-D3(BJ)": 1.573}, {"member": "P(OSiMe3)3 (Z = OSiMe3, trimethylsiloxo)", "PBE0-D3(BJ)": 1.632}]}]}